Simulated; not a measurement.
{"formula": "Cr2SiO4", "space_group": "Fddd", "property": "the elastic constants, and the bulk, shear and Young's moduli, in HSE06", "method": {"name": "small strains in HSE06, starting from the crystal as relaxed in HSE06", "program": "dft", "run_in": "HSE06", "as_run": ["There are no elastic constants in HSE06. No k-mesh that a hybrid can take was found to suit all the strained cells."], "in_general": "The crystal is relaxed in HSE06, with D3 dispersion if its ground state is in HSE06+D3 or has layers, chains or molecules, and strained slightly along each independent direction, in its magnetic order. Each cell's atoms are relaxed on a coarse k-mesh, and r²SCAN's change of stress on a fine one corrects for that, except in magnetic, correlated or nearly gapless insulators. The moduli are Hill's means at 0 K. The DFT code relaxes the crystal and each strained cell's atoms, and gives the stresses. Our own scripts combine them and fit the constants."}, "values": {"bulk_modulus_in_HSE06_in_GPa": null, "shear_modulus_in_HSE06_in_GPa": null, "Young's_modulus_in_HSE06_in_GPa": null}, "structure": {"origin_choice": 2, "cell": {"a": 5.665, "b": 9.88, "c": 11.148}, "sites": [["Cr", "16f", 0.125, 0.484, 0.125], ["Si", "8a", 0.125, 0.125, 0.125], ["O", "32h", 0.0449, 0.2731, 0.451]], "relaxed_in": "HSE06", "starting_structure": "a measured one from the Crystallography Open Database"}, "notes_on_the_results": {"notes": ["There are no elastic constants in HSE06. No k-mesh that a hybrid can take was found to suit all the strained cells."]}}